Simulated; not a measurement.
{"formula": "Ti2CoRh", "space_group": "Fm-3m", "property": "Bader charges", "method": {"name": "r²SCAN, with Bader's analysis of the density", "program": "our DFT code", "known_error": "In our tests on over 100 crystals, our DFT code's and VASP's mean charges of an element differed by 0.01 e in the median, and by about 0.3 e at most, in perchlorates, where our DFT code's match a calculation with all the electrons."}, "notes": ["A Bader charge is not an oxidation state: in a salt it's usually smaller, and in an alloy it also counts how the atoms share the space.", "Our own script averages the atoms' charges, and gives any maximum of the density on a bond between two like atoms of a non-metal or metalloid to those atoms.", "Electrons between the atoms, as in an electride, count as an atom's unless the density has a maximum there.", "The remaining notes are on the crystal's structure and ground state.", "r²SCAN puts the magnetic metals Cr, Fe and Co too low in energy beside many of their compounds, so one that has been made can seem unstable, most of all where that element is among its competing phases.", "r²SCAN can give a metal moments that are too large, or that the real one lacks, and can choose the wrong order."], "structure": {"cell": {"a": 6.095}, "sites": [["Ti", "8c", 0.25, 0.25, 0.25], ["Co", "4a", 0, 0, 0], ["Rh", "4b", 0.5, 0.5, 0.5]], "relaxed_in": "r²SCAN", "starting_structure": "a calculated one from the Alexandria database"}, "values": {"mean_charges_e": {"Ti": 1.4, "Co": -0.89, "Rh": -1.91}, "mean_basin_volumes_Å3": {"Ti": 9.7, "Co": 15.7, "Rh": 21.5}}, "ground_state": {"method": "r²SCAN", "program": "our DFT code", "energy_above_hull_meV_per_atom": 23, "magnetic_order": "ferromagnetic"}, "run_times": {"this_property": ["Our DFT code, r²SCAN single point with Bader charges (4 atoms, 16×16×16 k-mesh, spin-polarised): 93 s on 4 vCPUs (Intel Xeon)."]}}